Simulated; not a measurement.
{"formula": "Ta6S", "space_group": "P-1", "property": "lattice thermal conductivity", "of": {"temperature_K": 300}, "method": {"name": "the phonons' Boltzmann equation with three-phonon, four-phonon and isotope scattering but none by electrons, and wave-like tunnelling between branches, on forces from r²SCAN", "program": "The DFT code, phono3py 4.13 and FourPhonon 1.3, with our own scripts for the force constants", "known_error": "In our test on six metals, against the lattice's part in published calculations that have the electrons' scattering, three came within 15% and three were about 2 to 4 times too high, and four carbides and nitrides that we checked for their high values were 4 to 9 times too high."}, "notes": ["The conductivity is a mean over directions, for the perfect lattice as it is at 0 K, whether or not that survives to this temperature.", "The force constants were fitted to the forces in 142 randomly displaced supercells, without the long-range forces of Born charges, which need a gap.", "In r²SCAN the crystal has no gap, or one of under 0.1 eV. Heat that electrons carry, which is most of a good metal's, is left out, and so is their scattering of phonons. In our test, InAs, InSb and black phosphorus, whose calculated gaps are under 0.1 eV, came within 13% of their measured conductivities. Cu, TiC and θ-TaN came within 15% of the lattice's part in published calculations that have that scattering, but W was 4 times as high. Al was about 2 to 3.5 times as high as published even without it. TiN, HfN, TaC and NbC, which were checked for their high values, were 4 to 9 times as high as published lattice parts.", "The strongest bonds set the cubic forces' share, which says little of a loosely held atom.", "The carriers' medians are weighted by the heat that each mode carries, and that of the free path needn't be the product of the other two. These medians follow whichever modes still carry the heat, so more scattering can raise them.", "Branches are counted from the lowest at each wavevector.", "The phonons' mesh has 539 wavevectors, and a listed mode's share of the heat is that of all its equivalent wavevectors together. The modes nearest Γ also stand for the longer waves that the mesh misses, so their shares, and those of the lowest frequencies, depend on the mesh.", "Tunnelling between branches is in the conductivity, and is left out of the shares of the heat and of the medians.", "The grains' walls are taken to scatter every phonon. The values by axis within one grain have the bulk crystal's tunnelling.", "An element's sites are numbered in the order in which the structure lists them.", "The heat capacity and the diffusivity too are the vibrations' alone.", "The supercells' electrons are smeared by 0.2 eV, which weakens any anomaly that comes from the Fermi surface.", "Wavevectors q are in the reciprocal axes of the conventional cell.", "The values leave out spin–orbit coupling."], "caution": "Some of these results are doubtful; see the notes after them.", "values": {"conductivity_W_per_m_K": 7.0, "conductivity_by_axis_W_per_m_K": {"a": 7.2, "b": 7.2, "c": 6.5}, "principal_conductivities_W_per_m_K": [5.9, 7.5, 7.6], "isotopically_pure_conductivity_W_per_m_K": 7.0, "conductivity_in_100_nm_grains_W_per_m_K": 4.1, "conductivity_by_axis_within_one_100_nm_grain_W_per_m_K": {"a": 4.7, "b": 4.0, "c": 3.6}, "frequency_below_which_heat_is_carried_in_100_nm_grains_cm-1": {"50%": 67, "90%": 161}, "percent_of_heat_by_the_lowest_three_branches_in_100_nm_grains": 55, "lattice_thermal_diffusivity_mm2_per_s": 3.1, "isochoric_heat_capacity_MJ_per_m3_K": 2.23, "heat_carriers": {"median_free_path_nm": 60, "median_speed_km_per_s": 2.2, "median_lifetime_ps": 26, "percent_of_heat_capacity_that_carries_half_the_heat": 0.92}, "frequency_below_which_heat_is_carried_cm-1": {"50%": 51, "90%": 131}, "percent_of_heat_by_frequency_cm-1": {"0 to 20": 9, "20 to 40": 30, "40 to 60": 23, "60 to 80": 13, "80 to 100": 9, "100 to 120": 5, "120 to 140": 4, "140 to 160": 2, "160 to 180": 2, "over 180": 5}, "percent_of_heat_by_branch": {"1": 15, "2": 26, "3": 30, "4": 3, "5": 3, "6": 2, "7 to 42": 21}, "modes_that_carry_the_most_heat": [{"branch": 3, "at": "q = (0, 1/7, −1/7)", "equivalent_wavevectors": 2, "frequency_cm-1": 36, "speed_km_per_s": 4.5, "lifetime_ps": 86, "percent_of_heat": 3.1}, {"branch": 3, "at": "q = (0, 0, 1/7)", "equivalent_wavevectors": 2, "frequency_cm-1": 34, "speed_km_per_s": 4.5, "lifetime_ps": 83, "percent_of_heat": 2.9}, {"branch": 3, "at": "q = (0, 1/7, 0)", "equivalent_wavevectors": 2, "frequency_cm-1": 36, "speed_km_per_s": 4.5, "lifetime_ps": 86, "percent_of_heat": 2.8}, {"branch": 3, "at": "q = (1/11, −1/7, 0)", "equivalent_wavevectors": 2, "frequency_cm-1": 35, "speed_km_per_s": 4.5, "lifetime_ps": 80, "percent_of_heat": 2.7}, {"branch": 3, "at": "q = (1/11, 0, 0)", "equivalent_wavevectors": 2, "frequency_cm-1": 29, "speed_km_per_s": 4.4, "lifetime_ps": 72, "percent_of_heat": 2.2}, {"branch": 2, "at": "q = (0, 1/7, 0)", "equivalent_wavevectors": 2, "frequency_cm-1": 19, "speed_km_per_s": 2.5, "lifetime_ps": 130, "percent_of_heat": 1.3}, {"branch": 3, "at": "q = (1/11, 1/7, −1/7)", "equivalent_wavevectors": 2, "frequency_cm-1": 48, "speed_km_per_s": 4.3, "lifetime_ps": 52, "percent_of_heat": 1.3}, {"branch": 3, "at": "q = (1/11, 0, −1/7)", "equivalent_wavevectors": 2, "frequency_cm-1": 36, "speed_km_per_s": 4.3, "lifetime_ps": 41, "percent_of_heat": 1.2}], "heat_capacity_weighted_anharmonic_linewidth_percent_of_frequency": 0.71, "cubic_forces_at_classical_thermal_displacements_percent_of_harmonic": 12, "four_phonon_percent_of_heat_carrying_phonons_scattering": 3, "tunnelling_percent_of_conductivity": 1}, "structure": {"cell": {"a": 5.246, "b": 7.547, "c": 7.548, "alpha": 113.9, "beta": 98.35, "gamma": 109.03}, "sites": [["Ta", "1a", 0, 0, 0], ["Ta", "1d", 0.5, 0, 0], ["Ta", "2i", 0.0022, 0.3707, 0.2949], ["Ta", "2i", 0.1498, 0.721, 0.1501], ["Ta", "2i", 0.2283, 0.0641, 0.6911], ["Ta", "2i", 0.441, 0.2262, 0.4092], ["Ta", "2i", 0.4719, 0.4248, 0.1362], ["S", "2i", 0.0733, 0.3001, 0.585]], "relaxed_in": "r²SCAN", "starting_structure": "a measured one from the Crystallography Open Database"}, "ground_state": {"method": "r²SCAN", "program": "dft", "energy_above_hull_meV_per_atom": 0, "magnetic_order": "none"}, "notes_on_the_results": {"notes": ["Its phonons live so long that scattering by electrons, which is left out, may well dominate. So the conductivity may be several times too high, and fall too fast with temperature.", "The direction of the lowest principal value lies 34° from the normal to a and b.", "The conductivity would be 3% higher without four-phonon scattering, and unchanged in the relaxation-time approximation.", "Our own correction for the longest sound waves, which phono3py's mesh samples poorly, gives 13% of the conductivity.", "By the fitted force constants, the lowest optical mode at Γ is 75 cm⁻¹, with 98% of its kinetic energy on Ta (41% on Ta6 and 21% on Ta5); and the lowest mode of the waves that double the cell, at q = (0, 0, 1/2), is 38 cm⁻¹, moving the atoms mostly along a, with 98% of its kinetic energy on Ta (27% on Ta7 and 20% on Ta4). Under 40 cm⁻¹ the fit can be off by tens of cm⁻¹, and can hide a weak instability.", "A separate calculation of its harmonic spectrum, by frozen waves, found no imaginary mode at its own wavevectors."]}, "run_times": {"this_property": ["Drawing of randomly displaced supercells: 2 s on 4 vCPUs (Intel Xeon).", "r²SCAN single point, 146 runs: from 26 s (42 atoms, 3×3×3 k-mesh) to 2.4 min (70 atoms, 50 k-points) on 16 vCPUs, summing to 2.1 h.", "phono3py and FourPhonon, phonon Boltzmann transport with three-phonon scattering and randomly sampled four-phonon processes, after a fit of force constants to given forces (14 atoms, 539 three-phonon q-points): 7.3 min on 16 vCPUs (AMD EPYC).", "Together these used 35 vCPU-hours."]}}